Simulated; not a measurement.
{"formula": "CaZrO3", "space_group": "Cmcm", "property": "lattice thermal conductivity", "of": {"temperature_K": 300}, "method": {"name": "the phonons' Boltzmann equation with three-phonon, four-phonon and isotope scattering, and wave-like tunnelling between branches, on forces from r²SCAN", "program": "The DFT code, phono3py 4.13 and FourPhonon 1.3, with our own scripts for the force constants", "known_error": "In our test of r²SCAN near 300 K on 44 crystals that are bonded in three dimensions, it lay typically 13% above single crystals' measured values and 50% above polycrystals', and one in ten was off by a factor of 2."}, "notes": ["The crystal is taken as perfectly ordered, and any mixing of its elements on one kind of site, as in a solid solution, would usually lower the conductivity, and greatly if their masses differ widely.", "The conductivity is a mean over directions, for the perfect lattice as it is at 0 K, whether or not that survives to this temperature.", "The force constants were fitted to the forces in 128 randomly displaced supercells, with Born charges found by perturbation theory with r²SCAN.", "The strongest bonds set the cubic forces' share, which says little of a loosely held atom.", "The carriers' medians are weighted by the heat that each mode carries, and that of the free path needn't be the product of the other two. These medians follow whichever modes still carry the heat, so more scattering can raise them.", "The carriers' speed along a direction is only its part that way, and the figures that name no direction are of the mean.", "Branches are counted from the lowest at each wavevector.", "The phonons' mesh has 1,050 wavevectors, and a listed mode's share of the heat is that of all its equivalent wavevectors together. The modes nearest Γ also stand for the longer waves that the mesh misses, so their shares, and those of the lowest frequencies, depend on the mesh.", "Tunnelling between branches is in the conductivity, and is left out of the shares of the heat and of the medians.", "An element's sites are numbered in the order in which the structure lists them.", "Wavevectors q are in the reciprocal axes of the conventional cell. After ≡ comes the shortest equivalent one.", "The remaining notes are on the crystal's structure and ground state.", "The gap in r²SCAN is typically 20 to 30% too narrow, by our tests."], "values": {"conductivity_W_per_m_K": 7.2, "conductivity_by_axis_W_per_m_K": {"a": 12, "b": 3.6, "c": 5.8}, "isotopically_pure_conductivity_W_per_m_K": 7.3, "conductivity_in_100_nm_grains_W_per_m_K": 5.7, "conductivity_by_axis_within_one_100_nm_grain_W_per_m_K": {"a": 9.8, "b": 2.7, "c": 4.6}, "frequency_below_which_heat_is_carried_in_100_nm_grains_cm-1": {"50%": 129, "90%": 329}, "percent_of_heat_by_the_lowest_three_branches_in_100_nm_grains": 45, "lattice_thermal_diffusivity_mm2_per_s": 2.8, "isochoric_heat_capacity_MJ_per_m3_K": 2.61, "heat_carriers": {"median_free_path_nm": 13, "median_speed_km_per_s": 3.9, "median_lifetime_ps": 3.0, "percent_of_heat_capacity_that_carries_half_the_heat": 2.2}, "heat_carriers_along_the_best_direction": {"median_speed_km_per_s": 4.2, "median_lifetime_ps": 2.8, "percent_of_heat_capacity_that_carries_half_the_heat": 1.6}, "heat_carriers_along_the_worst_direction": {"median_speed_km_per_s": 2.4, "median_lifetime_ps": 6.1, "percent_of_heat_capacity_that_carries_half_the_heat": 0.32}, "frequency_below_which_heat_is_carried_cm-1": {"50%": 101, "90%": 302}, "percent_of_heat_by_frequency_cm-1": {"0 to 50": 15, "50 to 100": 34, "100 to 150": 17, "150 to 200": 12, "200 to 250": 6, "250 to 300": 6, "300 to 350": 3, "350 to 400": 2, "over 400": 5}, "percent_of_heat_by_branch": {"1": 11, "2": 20, "3": 23, "4": 8, "5": 5, "6": 3, "7 to 30": 28}, "modes_that_carry_the_most_heat": [{"branch": 3, "at": "q = (1/15, 0, 0)", "equivalent_wavevectors": 2, "frequency_cm-1": 62, "speed_km_per_s": 8.7, "lifetime_ps": 22, "percent_of_heat": 3.2}, {"branch": 3, "at": "q = (1/15, 0, 1/7)", "equivalent_wavevectors": 4, "frequency_cm-1": 69, "speed_km_per_s": 7.7, "lifetime_ps": 14, "percent_of_heat": 2.5}, {"branch": 3, "at": "q = (0, 0, 1/7)", "equivalent_wavevectors": 2, "frequency_cm-1": 49, "speed_km_per_s": 7.7, "lifetime_ps": 22, "percent_of_heat": 2.0}, {"branch": 3, "at": "q = (0, 1/5, 0)", "equivalent_wavevectors": 2, "frequency_cm-1": 44, "speed_km_per_s": 6.8, "lifetime_ps": 24, "percent_of_heat": 1.8}, {"branch": 2, "at": "q = (0, 1/5, 1/7)", "equivalent_wavevectors": 4, "frequency_cm-1": 34, "speed_km_per_s": 3.6, "lifetime_ps": 45, "percent_of_heat": 1.7}, {"branch": 3, "at": "q = (1/15, 1/5, 0)", "equivalent_wavevectors": 4, "frequency_cm-1": 69, "speed_km_per_s": 7.7, "lifetime_ps": 8.5, "percent_of_heat": 1.5}, {"branch": 2, "at": "q = (1/15, 0, 0)", "equivalent_wavevectors": 2, "frequency_cm-1": 26, "speed_km_per_s": 3.5, "lifetime_ps": 65, "percent_of_heat": 1.5}, {"branch": 2, "at": "q = (1/15, 1/5, 0)", "equivalent_wavevectors": 4, "frequency_cm-1": 44, "speed_km_per_s": 4.8, "lifetime_ps": 21, "percent_of_heat": 1.5}], "heat_capacity_weighted_anharmonic_linewidth_percent_of_frequency": 2.6, "cubic_forces_at_classical_thermal_displacements_percent_of_harmonic": 14, "four_phonon_percent_of_heat_carrying_phonons_scattering": 12, "tunnelling_percent_of_conductivity": 6}, "measured": ["Measured on CaZrO3 (Pnma): thermal conductivity 4.6 W/(m K) (commercial dielectric ceramic grade)."], "structure": {"cell": {"a": 3.175, "b": 10.395, "c": 7.657}, "sites": [["Ca", "4c", 0, 0.2601, 0.25], ["Zr", "4a", 0, 0, 0], ["O", "4c", 0, 0.9196, 0.25], ["O", "8f", 0, 0.372, 0.5605]], "relaxed_in": "r²SCAN", "starting_structure": "a calculated one from the Open Quantum Materials Database"}, "ground_state": {"method": "r²SCAN", "program": "dft", "energy_above_hull_meV_per_atom": 57, "magnetic_order": "none"}, "notes_on_the_results": {"notes": ["The conductivity would be 14% higher without four-phonon scattering, and 1% lower in the relaxation-time approximation.", "Our own correction for the longest sound waves, which phono3py's mesh samples poorly, gives 9% of the conductivity.", "The grains' walls are taken to scatter every phonon. The conductivity in grains includes 0.44 W/(m K) of tunnelling, which was calculated again with the walls' scattering added to the modes' widths. The values by axis within one grain include tunnelling.", "Tunnelling isn't calculated again for the mean values without four-phonon scattering and with one isotope of each element, but is held at 0.43 W/(m K).", "By the fitted force constants, the lowest optical mode at Γ is 76 cm⁻¹, moving the atoms mostly along a, with 92% of its kinetic energy on Zr; and the lowest mode of the waves that double the cell, at the zone-boundary point q = (1, 0, 0) ≡ (0, 1, 0), is 57 cm⁻¹, with 48% of its kinetic energy on Zr, 28% on Ca and 24% on O (21% on O2). A mode can be low because its atoms are heavy, so these shares needn't show which atom is held most loosely.", "A separate calculation of its harmonic spectrum, by frozen waves, found no imaginary mode at its own wavevectors.", "The remaining notes are on the crystal's structure and ground state.", "The crystal lies 57 meV per atom above another structure of this formula, a measured one (COD 1532747) in space group Pnma."]}, "run_times": {"this_property": ["Drawing of randomly displaced supercells: 1 s on 4 vCPUs (AMD EPYC).", "r²SCAN single point, 128 runs: from 7 s (30 atoms, 2×2×2 k-mesh) to 19 s (40 atoms, 12 k-points) on 4 vCPUs, summing to 27 min.", "r²SCAN single point, 4 runs (50 atoms, 12 k-points): 7 to 11 s each on 16 vCPUs (Intel Xeon), summing to 40 s.", "r²SCAN DFPT permittivity and Born charges with their ground state (10 atoms, 80 k-points, further k-points of its own for the field's response): 9 s on 16 vCPUs (Intel Xeon).", "phono3py and FourPhonon, phonon Boltzmann transport with three-phonon scattering and randomly sampled four-phonon processes, after a fit of force constants to given forces (10 atoms, 1,050 three-phonon q-points): 3.2 min on 16 vCPUs (Intel Xeon).", "Together these used 2.9 vCPU-hours."]}}